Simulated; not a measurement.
{"formula": "Sc2Cu3Ga4", "space_group": "Cmce", "property": "optical response and colour of a metal", "method": {"name": "r²SCAN", "program": "dft", "known_error": "In our tests on 21 metals, its reflectance near 633 nm missed the measured one by 4 percentage points in the median, but by 19 to 28 in copper, TiN and AuAl₂, and in an earlier test by 38 in VN."}, "notes": ["The spectrum is that of independent particles, without local fields or spin–orbit coupling. The free electrons' damping isn't calculated, but taken as 0.1 eV. The transitions between bands are smeared by 0.1 eV, and their lifetimes, which would smooth peaks and dips, are left out.", "A reflectance is a flat surface's at normal incidence, and the colour is that of its mirror reflection in daylight. They and ε are means over polarisations. The film is free-standing and has that mean ε, and the sunlight is AM1.5G. The sphere is far smaller than the wavelength, and a value for a range is a mean over photon energy.", "r²SCAN puts the filled d bands of Cu too high, so any transitions from them begin too low, in a true metal by some tenths of an eV.", "The lowest plasmon is taken as the first energy at which ε₁ rises through zero with an ε₂ under 2, or under 5 if that zero is sharp. The strongest peak of energy loss can lie far higher. Over 8 eV ε₁ often grazes zero, so the plasmon can be many eV wide, and another zero could have counted. Its energy hasn't been tested against measurement."], "structure": {"cell": {"a": 5.375, "b": 14.434, "c": 7.209}, "sites": [["Sc", "8f", 0, 0.1053, 0.4008], ["Cu", "4a", 0, 0, 0], ["Cu", "8e", 0.25, 0.2634, 0.25], ["Ga", "8e", 0.25, 0.4355, 0.25], ["Ga", "8f", 0, 0.1762, 0.0177]], "relaxed_in": "r²SCAN", "starting_structure": "a calculated one from the Alexandria database"}, "values": {"unscreened_plasma_energy_of_free_electrons_eV": 3.81, "least_unscreened_plasma_energy_over_polarisations_eV": 3.37, "polarisation_of_plasmon_and_onset": "along a", "lowest_plasmon_eV": 14.48, "interband_onset_eV": null, "reflectance_percent": {"450 nm": 46, "550 nm": 53, "633 nm": 62, "650 nm": 63}, "permittivity_at_633_nm": {"ε1": -8.0, "ε2": 16}, "interband_ε2": {"0.5 eV": 120, "0.75 eV": 59, "1 eV": 39, "1.25 eV": 34, "1.5 eV": 23, "2 eV": 15, "3 eV": 12, "5 eV": 9.3}, "plasmonic_quality_−ε1/ε2_at_633_nm": 0.5, "colour_CIELAB": {"L*": 79, "a*": 4, "b*": 7, "C*": 9}, "sunlight_absorbed_by_an_opaque_piece_percent": 37, "daylight_through_a_10_nm_film_percent": 31, "width_of_hyperbolic_range_eV": 0.0, "absorption_of_a_small_sphere_in_water_um2_per_um3": {"400 to 700 nm": 19, "700 to 1350 nm": 4.6}, "mean_interband_ε2_from_800_to_2500_nm": 48}, "ground_state": {"method": "r²SCAN", "program": "dft", "energy_above_hull_meV_per_atom": 41, "magnetic_order": "none"}, "notes_on_the_results": {"notes": ["The free electrons' plasma energy is 3.81 eV (4.3 along a, 3.4 along b and 3.7 along c). The plasmon is given for light polarised along a, where the crystal conducts best. With the transitions between bands, the lowest plasmon lies at 14.48 eV, where that polarisation's ε₁ rises through zero and ε₂, with the free electrons' part, is 0.53.", "For light polarised along a, the ε₂ of the transitions between bands is already over 1 at 0.3 eV, the lowest energy that is looked at, so no onset is given. A clear window, in which it stays under 1 just above the plasmon, is looked for only where the plasmon lies under 5 eV.", "At 633 nm, depending on the polarisation, it reflects 61% along a, 61% along b and 64% along c, a contrast of 3 points.", "The absorption of a small sphere of it in water has no strong, clear peak between 0.5 and 5 eV, but rises to 57 μm² per μm³ by 5 eV. The sphere's plasmon needs ε₁ near −3.5 and a small ε₂.", "From 2.75 eV to 3.86 eV, ε₁ is negative for one polarisation and positive for another. But to count as hyperbolic it has to be larger in size than ε₂ in both, and no such range is 0.05 eV wide. Within that stretch it comes nearest at 3.78 eV, where ε is −1.2 + 13i along a, −0.45 + 13i along b and 1.4 + 16i along c."]}, "run_times": {"this_property": ["r²SCAN single point with independent-particle optics (18 atoms, 216 k-points, 108-point k-mesh for the optics, 238 bands, k·p interpolation between the k-points): 52 s on 16 vCPUs (AMD EPYC)."]}}